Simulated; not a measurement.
{"formula": "Mg4HgS5", "space_group": "R3m", "property": "point defect", "of": {"defect": "Co on Mg's site", "site": ["Mg", "3a", 0, 0, 0]}, "method": {"name": "HSE06 supercell at one k-point, with the atoms held where r²SCAN left them after a search in PBEsol, and corrected for its size", "program": "VASP 6.6.1, with our DFT code for the band gap and the permittivities, and pydefect 0.10.1 for the correction", "known_error": "Twelve levels of V to Ni in five semiconductors, none an oxide or halide, lay 0.2 eV too near the valence band on average and up to 0.75."}, "notes": ["Where Co has a partly filled d or f shell, its levels are less sure, since its structures and spins come from semilocal functionals, and a hybrid too can misplace such a shell.", "Only the nearest neighbours are listed, so longer bonds may be left out.", "The remaining notes are on the crystal's structure and ground state.", "The gap in r²SCAN is typically 20 to 30% too narrow, by our tests."], "caution": "Some of these results are doubtful; see the notes after them.", "values": {"host_band_gap_eV": 2.28, "stable_charges": [0], "transition_levels": []}, "structure": {"cell": {"a": 4.044, "c": 49.432}, "sites": [["Mg", "3a", 0, 0, 0], ["Mg", "3a", 0, 0, 0.1969], ["Mg", "3a", 0, 0, 0.3988], ["Mg", "3a", 0, 0, 0.7978], ["Hg", "3a", 0, 0, 0.597], ["S", "3a", 0, 0, 0.1472], ["S", "3a", 0, 0, 0.3492], ["S", "3a", 0, 0, 0.5454], ["S", "3a", 0, 0, 0.7482], ["S", "3a", 0, 0, 0.9505]], "relaxed_in": "r²SCAN", "starting_structure": "a calculated one from the Alexandria database"}, "ground_state": {"method": "r²SCAN", "program": "our DFT code", "energy_above_hull_meV_per_atom": 38, "magnetic_order": "none"}, "notes_on_the_results": {"notes": ["Charges from +3 to −3 were calculated, in a supercell of 70 atoms whose images lie 10.7 Å apart. There, at one mean-value k-point, away from Γ, VASP relaxed 39 defect structures with PBEsol, and then, with r²SCAN, the best at each charge that the defect held. A relaxation stops, often at its first step in the second functional, once it is predicted to gain under 4 meV more in the first or 8 meV in the second, and that gain is counted. One that runs out of steps may have up to 50 meV left. The size correction (after Kumagai and Oba) uses a static permittivity of 7.3 to 8.7 by axis. Of three sites it is on the one that is lowest at a charge of +1, by 0.40 and 0.42 eV in PBEsol. Its other charges were started only there, and on another site its levels may differ. Of the four sites that Mg has, only three were calculated.", "VASP then ran HSE06 on four of the defect's structures and on the perfect cell, with the atoms held. Those are the states that were stable in r²SCAN or might become so, with any other spin that lay lowest in PBEsol but that neither of the two could hold, and the hybrid hasn't tested any other charge. The valence-band top is the perfect cell's highest level, moved by r²SCAN's step from its k-point to the true top, and the gap of 2.3 eV is HSE06's by our DFT code. These values leave out spin–orbit coupling, which narrows the ground state's gap by 0.03 eV.", "The defect is neutral at every Fermi level, with no level found in the gap. No positive state was found to be stable in the gap (though the crossing (+1/0) lies only 0.25 eV inside the valence band). No negative state was found to be stable in the gap (though the crossing (0/−1) lies only 0.44 eV inside the conduction band).", "Counting from the valence-band top, the study from r²SCAN's energies, in the same gap, has (+1/0) at 0.16 eV.", "At a charge of 0, with three unpaired electrons and 94% of the atoms' spin on one Co, it has 4 S at 2.29 to 2.35 Å, where Mg had 4 S at 2.46 Å.", "At a charge of +1, HSE06 leaves a force of 0.9 eV/Å, net of any in the perfect cell, on an atom of a localised state that misses being stable by 0.25 eV, so that state might gain up to some tenths of an eV by relaxing."]}, "run_times": {"this_property": ["Our DFT code, r²SCAN single point (10 atoms, 49 k-points): 8 s on 4 vCPUs (AMD EPYC).", "Our DFT code, HSE06 single point (10 atoms, 49 k-points): 19 s on 16 vCPUs (Intel Xeon).", "Our DFT code, r²SCAN single point with band energies (10 atoms, 100 k-points, bands at 4 k-points): 6 s on 4 vCPUs (AMD EPYC).", "Our DFT code, r²SCAN DFPT Γ-point phonons, permittivity and Born charges with their ground state (10 atoms, 100 k-points, further k-points of its own for the field's response): 55 s on 16 vCPUs (AMD EPYC).", "pydefect, finite-size charge corrections, 48 runs: 2 to 4 s each on 4 vCPUs, summing to 2.0 min.", "Its runs, timed or not, include those on the perfect crystal, and the semilocal search for the defect's structures."]}}